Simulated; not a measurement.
{"material": "TaSi₂ on AlP(001)", "family": "semiconductors under one contact", "design": {"semiconductor": "AlP", "face": "(001)", "contact": "TaSi2"}, "name": "TaSi₂ on AlP(001)", "semiconductor": "AlP", "semiconductor_face": "(001)", "contact": "TaSi2", "contact_structure": "CrSi₂ type", "contact_space_group": "P6_222", "spin": "none, so any magnetic order is left out", "terminating_element": null, "segregated_element": null, "method": "Periodic cells of alternating semiconductor and contact, each with two interfaces and its own orientation of the contact, which takes the strain. The learned potential PET-MAD chose each cell's endings and arrangement. Our DFT code then relaxed all but the semiconductor's middle in r²SCAN (PAW, 480 eV). A barrier joins r²SCAN's Fermi level to the bulk's HSE06 band edges through the electrostatic potential in that middle, with spin–orbit coupling in the valence edge. It and the interface energy are means of the cell's two interfaces. The interface energy is against the bulk semiconductor and the strained contact, whose strain energy is the learned potential's, at the chemical potentials given, which are in the middle of any range that is left free, and against the pure element for any added atoms. That with no reservoir has each cell at the potentials that favour it least, of those that the two crystals allow. A relaxation has settled once its forces are under 0.12 eV/Å and the next step promises under 0.03 eV, or once they are under 0.35 eV/Å and two steps have gained under 0.03 eV.", "check_against_measurements": {"summary": "The calculated electron barriers were compared with 84 published values, for cleanly laid metals and a few silicides on 16 semiconductors, and their difference between two semiconductors under one contact was 0.42 eV off (root mean square), or 0.38 eV without two partly finished cases. Diamond, SiC, GaN and ZnO were then set aside, as their barriers had been 0.6 to 1.2 eV off in separate checks of changing the contact, and on the other eleven it was 0.30 eV off, against 0.58 eV for predicting none, with barriers that were 0.16 eV too low on average, and nearly 0.4 eV on ZnS, ZnTe and CdTe. The difference between two contacts on one III–V crystal was worse than predicting none, and so was that between two nitrides or other such compounds on Si or Ge. On Ge, counting a later comparison, six of the seven contacts that were calculated under 0.35 eV measure 0.49 to 0.60. The ordered alloys, InAs, GaSb, AlSb, AlP, BP, BAs, BeTe, CdSe, the polar faces of CdS, compound contacts on any of these but Si and Ge, hole barriers, interface energies and the effect of changing the face are unchecked.", "properties": {"electron barrier": {"bar": "missed, with an error in a change of 0.42 eV, against a bar of 0.40 and 1.50 for predicting no change, once two partly finished cases are counted", "least_change_taken_as_resolved": "0.45 eV"}}, "failed": {"a barrier's change between two contacts on one III–V crystal": "an error in a change of 0.22 eV, against a bar of 0.40 and 0.17 for predicting no change", "a barrier's change between two nitrides or other such compounds on Si or Ge": "an error in a change of 0.36 eV, against a bar of 0.40 and 0.26 for predicting no change"}}, "notes": ["every interface is clean and at 0 K; the search lets the outer 3 to 4 Å of each crystal mix, which for a reactive metal can take up most or all of the contact, as that may be only 11 Å thick", "the search is short and can miss the lowest arrangement, and the barriers have no image lowering or band bending", "the k-mesh is shifted to leave out the zone's centre, so states at a band's very edge aren't sampled; a negative barrier means that the Fermi level lies in the band, and its size is rough", "VASP supplied the band edges' small steps from the k-mesh to the true extrema, and the spin–orbit shift"], "caution": "Some of these results are doubtful; see the notes after them.", "electron_barrier_eV": 0.78, "hole_barrier_eV": 1.48, "hse06_band_gap_eV": 2.26, "interface_energy_J_per_m2": 1.68, "interface_energy_with_no_reservoir_J_per_m2": 2.33, "values_are": "means over the cells", "cells_without_a_result": 0, "barrier_standard_error_eV": 0.14, "barrier_standard_error_is": "from these cells' scatter", "chemical_potentials_against_the_elements_eV": {"Al": -0.75, "P": -0.75, "Ta": -0.69, "Si": -0.35}, "cells": [{"contact_face": "(10-10)", "contact_strains_percent": [0.6, -5.0], "area_angstrom2": 89.8, "formula": "Al48P54Si59Ta33", "electron_barrier_eV": 0.64, "hole_barrier_eV": 1.62, "interface_energy_J_per_m2": 1.62, "k_mesh": [4, 2, 1], "largest_force_eV_per_angstrom": 0.094, "relaxation_settled": true, "thickest_mixed_layer_angstrom": 0.0, "contact_atoms": 92, "contact_atoms_over_3.6_angstrom_from_the_semiconductors": 57, "structure_from_the_learned_potential": {"lattice_angstrom": [[7.738, 0.0, 0.0], [0.0, 11.608, 0.0], [3.227, -1.937, 37.653]], "species": ["Ta", "Ta", "Ta", "Si", "Si", "Si", "Si", "Si", "Si", "Si", "Si", "Si", "Ta", "Ta", "Ta", "Ta", "Ta", "Ta", "Si", "Si", "P", "P", "P", "P", "P", "P", "Al", "Al", "Al", "Al", "Al", "Al", "P", "P", "P", "P", "P", "P", "Al", "Al", "Al", "Al", "Al", "Al", "P", "P", "P", "P", "P", "P", "Al", "Al", "Al", "Al", "Al", "Al", "P", "P", "P", "P", "P", "P", "Al", "Al", "Al", "Al", "Al", "Al", "P", "P", "P", "P", "P", "P", "Al", "Al", "Al", "Al", "Al", "Al", "P", "P", "P", "P", "P", "P", "Al", "Al", "Al", "Al", "Al", "Al", "P", "P", "P", "P", "P", "P", "Al", "Al", "Al", "Al", "Al", "Al", "P", "P", "P", "P", "P", "P", "Al", "Al", "Al", "Al", "Al", "Al", "P", "P", "P", "P", "P", "P", "Si", "Si", "Si", "Ta", "Ta", "Ta", "Ta", "Ta", "Ta", "Si", "Si", "Si", "Si", "Si", "Si", "Si", "Si", "Si", "Ta", "Ta", "Ta", "Si", "Si", "Si", "Si", "Si", "Si", "Si", "Si", "Si", "Ta", "Ta", "Ta", "Ta", "Ta", "Ta", "Si", "Si", "Si", "Si", "Si", "Si", "Si", "Si", "Si", "Ta", "Ta", "Ta", "Si", "Si", "Si", "Si", "Si", "Si", "Si", "Si", "Si", "Ta", "Ta", "Ta", "Ta", "Ta", "Ta", "Si", "Si", "Si", "Si", "Si", "Si", "Si", "Si", "Si"], "cartesian_positions_angstrom": [[3.21, 3.867, -14.032], [0.644, 7.756, -14.035], [5.796, 11.614, -14.017], [7.326, 5.48, -13.497], [4.266, 6.147, -13.497], [4.725, 9.348, -13.36], [6.871, 2.278, -13.36], [2.132, 1.635, -13.313], [1.723, 9.989, -13.313], [1.928, 5.813, -12.775], [7.052, 9.668, -12.783], [4.543, 1.953, -12.788], [5.955, 7.272, -12.045], [0.762, 3.638, -12.011], [3.41, 11.336, -11.999], [5.637, 4.348, -12.044], [3.092, 7.986, -12.012], [0.445, 0.286, -11.998], [3.191, 3.778, -11.276], [0.661, 7.845, -11.275], [4.035, 5.968, -10.445], [7.563, 5.651, -10.442], [3.879, 1.712, -10.275], [7.737, 9.912, -10.27], [3.843, 9.642, -10.192], [0.031, 1.978, -10.187], [1.934, 5.801, -9.077], [1.939, 9.726, -8.854], [1.935, 1.88, -8.852], [5.793, 9.707, -8.896], [5.82, 1.903, -8.893], [5.798, 5.803, -8.832], [1.91, 7.7, -7.595], [1.959, 3.905, -7.594], [5.828, 7.761, -7.525], [5.778, 3.848, -7.522], [5.804, 11.608, -7.503], [1.936, -0.001, -7.438], [3.881, -0.0, -6.125], [3.851, 3.878, -6.15], [3.854, 7.733, -6.178], [-0.01, 0.001, -6.126], [0.014, 3.875, -6.177], [0.018, 7.73, -6.152], [3.869, 1.935, -4.788], [3.869, 5.804, -4.788], [3.869, 9.673, -4.788], [0.0, 1.935, -4.788], [0.0, 5.804, -4.788], [0.0, 9.673, -4.788], [5.804, 9.673, -3.42], [5.804, 1.935, -3.42], [5.804, 5.804, -3.42], [1.935, 9.673, -3.42], [1.935, 1.935, -3.42], [1.935, 5.804, -3.42], [5.804, 11.608, -2.052], [5.804, 3.869, -2.052], [5.804, 7.738, -2.052], [1.935, 11.608, -2.052], [1.935, 3.869, -2.052], [1.935, 7.738, -2.052], [0.0, 7.738, -0.684], [0.0, 0.0, -0.684], [0.0, 3.869, -0.684], [3.869, 7.738, -0.684], [3.869, 0.0, -0.684], [3.869, 3.869, -0.684], [0.0, 9.673, 0.684], [0.0, 1.935, 0.684], [0.0, 5.804, 0.684], [3.869, 9.673, 0.684], [3.869, 1.935, 0.684], [3.869, 5.804, 0.684], [1.935, 5.804, 2.052], [1.935, 9.673, 2.052], [1.935, 1.935, 2.052], [5.804, 5.804, 2.052], [5.804, 9.673, 2.052], [5.804, 1.935, 2.052], [1.935, 7.738, 3.42], [1.935, 11.608, 3.42], [1.935, 3.869, 3.42], [5.804, 7.738, 3.42], [5.804, 11.608, 3.42], [5.804, 3.869, 3.42], [3.869, 3.869, 4.788], [3.869, 7.738, 4.788], [3.869, 0.0, 4.788], [7.738, 3.869, 4.788], [7.738, 7.738, 4.788], [7.738, 0.0, 4.788], [3.868, 5.803, 6.161], [3.821, 9.672, 6.168], [3.918, 1.935, 6.169], [7.736, 5.804, 6.178], [7.714, 9.668, 6.162], [7.764, 1.94, 6.162], [5.767, 9.684, 7.499], [1.972, 1.922, 7.5], [1.942, 5.829, 7.537], [5.793, 5.779, 7.538], [1.887, 9.614, 7.548], [5.853, 1.994, 7.547], [2.108, 3.86, 8.837], [5.626, 7.747, 8.838], [1.909, 11.579, 8.878], [5.832, 0.028, 8.876], [1.761, 7.726, 9.008], [5.976, 3.88, 9.01], [3.873, -0.0, 10.173], [0.001, 11.604, 10.289], [3.977, 3.961, 10.298], [3.757, 7.653, 10.301], [7.449, 7.598, 10.316], [0.288, 4.003, 10.318], [7.033, 9.646, 11.64], [0.692, 1.953, 11.641], [4.143, 1.852, 11.684], [3.586, 9.758, 11.686], [6.28, 6.012, 11.833], [1.458, 5.595, 11.833], [3.875, 5.808, 12.02], [1.387, 9.695, 12.651], [6.342, 1.922, 12.651], [4.967, 8.075, 13.159], [2.765, 3.545, 13.157], [5.319, 11.18, 13.198], [2.409, 0.436, 13.199], [0.186, 7.421, 13.21], [7.545, 4.196, 13.21], [5.136, 3.893, 14.036], [2.594, 7.728, 14.039], [7.732, 0.005, 14.096], [6.28, 6.065, 14.65], [1.453, 5.552, 14.649], [1.119, 2.222, 14.649], [6.613, 9.395, 14.652], [4.038, 1.678, 14.672], [3.693, 9.939, 14.675], [3.866, 5.81, 15.31], [1.291, 9.681, 15.336], [6.438, 1.936, 15.335], [7.501, 4.206, 15.945], [2.342, 0.348, 15.93], [4.928, 8.073, 15.93], [2.805, 3.548, 15.928], [5.39, 11.271, 15.934], [0.233, 7.414, 15.95], [2.583, 7.744, 16.638], [5.152, 3.877, 16.635], [7.737, 0.004, 16.653], [1.478, 5.499, 17.362], [4.055, 1.625, 17.369], [6.632, 9.362, 17.369], [6.253, 6.122, 17.366], [1.097, 2.254, 17.362], [3.676, 9.99, 17.374], [3.863, 5.812, 18.144], [6.444, 1.936, 18.166], [1.283, 9.678, 18.171], [0.163, 7.487, 18.788], [2.744, 3.62, 18.775], [5.322, 11.353, 18.795], [7.566, 4.132, 18.78], [2.407, 0.261, 18.792], [4.986, 7.999, 18.791], [2.575, 7.745, 19.471], [5.153, 3.875, 19.455], [7.733, 0.003, 19.474], [6.221, 6.145, 20.086], [1.06, 2.273, 20.078], [3.642, 10.012, 20.099], [1.513, 5.48, 20.082], [4.09, 1.606, 20.089], [6.668, 9.346, 20.098], [1.288, 9.678, 20.819], [3.87, 5.809, 20.8], [6.444, 1.942, 20.802], [0.186, 7.435, 21.52], [2.766, 3.561, 21.493], [5.342, 11.304, 21.53], [4.964, 8.052, 21.528], [7.543, 4.189, 21.494], [2.384, 0.314, 21.523], [2.575, 7.746, 22.318], [5.153, 3.874, 22.314], [7.729, 0.002, 22.314], [6.588, 9.42, 22.958], [1.454, 5.56, 22.916], [4.027, 1.675, 22.928], [6.28, 6.074, 22.928], [1.116, 2.188, 22.917], [3.719, 9.933, 22.959]]}, "structure_relaxed_in_r2scan": {"lattice_angstrom": [[7.738, 0.0, 0.0], [0.0, 11.608, 0.0], [3.227, -1.934, 37.71]], "species": ["Ta", "Ta", "Ta", "Si", "Si", "Si", "Si", "Si", "Si", "Si", "Si", "Si", "Ta", "Ta", "Ta", "Ta", "Ta", "Ta", "Si", "Si", "P", "P", "P", "P", "P", "P", "Al", "Al", "Al", "Al", "Al", "Al", "P", "P", "P", "P", "P", "P", "Al", "Al", "Al", "Al", "Al", "Al", "P", "P", "P", "P", "P", "P", "Al", "Al", "Al", "Al", "Al", "Al", "P", "P", "P", "P", "P", "P", "Al", "Al", "Al", "Al", "Al", "Al", "P", "P", "P", "P", "P", "P", "Al", "Al", "Al", "Al", "Al", "Al", "P", "P", "P", "P", "P", "P", "Al", "Al", "Al", "Al", "Al", "Al", "P", "P", "P", "P", "P", "P", "Al", "Al", "Al", "Al", "Al", "Al", "P", "P", "P", "P", "P", "P", "Al", "Al", "Al", "Al", "Al", "Al", "P", "P", "P", "P", "P", "P", "Si", "Si", "Si", "Ta", "Ta", "Ta", "Ta", "Ta", "Ta", "Si", "Si", "Si", "Si", "Si", "Si", "Si", "Si", "Si", "Ta", "Ta", "Ta", "Si", "Si", "Si", "Si", "Si", "Si", "Si", "Si", "Si", "Ta", "Ta", "Ta", "Ta", "Ta", "Ta", "Si", "Si", "Si", "Si", "Si", "Si", "Si", "Si", "Si", "Ta", "Ta", "Ta", "Si", "Si", "Si", "Si", "Si", "Si", "Si", "Si", "Si", "Ta", "Ta", "Ta", "Ta", "Ta", "Ta", "Si", "Si", "Si", "Si", "Si", "Si", "Si", "Si", "Si"], "cartesian_positions_angstrom": [[3.213, 3.852, -14.057], [0.646, 7.761, -14.058], [5.798, 11.61, -14.035], [7.344, 5.475, -13.5], [4.254, 6.139, -13.502], [4.75, 9.327, -13.375], [6.848, 2.285, -13.371], [2.132, 1.604, -13.304], [1.727, 10.009, -13.304], [1.93, 5.807, -12.788], [7.066, 9.678, -12.809], [4.531, 1.934, -12.808], [5.958, 7.276, -12.041], [0.765, 3.62, -12.014], [3.467, 11.316, -12.001], [5.64, 4.337, -12.039], [3.095, 7.995, -12.015], [0.393, 0.294, -12.0], [3.17, 3.842, -11.28], [0.69, 7.772, -11.278], [4.04, 5.992, -10.446], [7.56, 5.621, -10.446], [3.893, 1.745, -10.286], [7.712, 9.867, -10.283], [3.813, 9.63, -10.177], [0.055, 1.981, -10.176], [1.932, 5.804, -9.116], [1.903, 9.704, -8.844], [1.964, 1.905, -8.844], [5.772, 9.699, -8.901], [5.833, 1.91, -8.902], [5.801, 5.805, -8.845], [1.909, 7.683, -7.596], [1.958, 3.925, -7.595], [5.82, 7.757, -7.527], [5.785, 3.852, -7.528], [5.803, 11.608, -7.512], [1.934, 0.0, -7.457], [3.877, -0.002, -6.137], [3.851, 3.879, -6.161], [3.847, 7.733, -6.185], [-0.009, 0.002, -6.137], [0.02, 3.875, -6.185], [0.017, 7.729, -6.161], [3.869, 1.935, -4.788], [3.869, 5.804, -4.788], [3.869, 9.673, -4.788], [0.0, 1.935, -4.788], [0.0, 5.804, -4.788], [0.0, 9.673, -4.788], [5.804, 9.673, -3.42], [5.804, 1.935, -3.42], [5.804, 5.804, -3.42], [1.935, 9.673, -3.42], [1.935, 1.935, -3.42], [1.935, 5.804, -3.42], [5.804, 11.608, -2.052], [5.804, 3.869, -2.052], [5.804, 7.738, -2.052], [1.935, 11.608, -2.052], [1.935, 3.869, -2.052], [1.935, 7.738, -2.052], [0.0, 7.738, -0.684], [0.0, 0.0, -0.684], [0.0, 3.869, -0.684], [3.869, 7.738, -0.684], [3.869, 0.0, -0.684], [3.869, 3.869, -0.684], [0.0, 9.673, 0.684], [0.0, 1.935, 0.684], [0.0, 5.804, 0.684], [3.869, 9.673, 0.684], [3.869, 1.935, 0.684], [3.869, 5.804, 0.684], [1.935, 5.804, 2.052], [1.935, 9.673, 2.052], [1.935, 1.935, 2.052], [5.804, 5.804, 2.052], [5.804, 9.673, 2.052], [5.804, 1.935, 2.052], [1.935, 7.738, 3.42], [1.935, 11.608, 3.42], [1.935, 3.869, 3.42], [5.804, 7.738, 3.42], [5.804, 11.608, 3.42], [5.804, 3.869, 3.42], [3.869, 3.869, 4.788], [3.869, 7.738, 4.788], [3.869, 0.0, 4.788], [7.738, 3.869, 4.788], [7.738, 7.738, 4.788], [7.738, 0.0, 4.788], [3.868, 5.804, 6.162], [3.824, 9.672, 6.159], [3.913, 1.936, 6.16], [7.738, 5.804, 6.174], [7.711, 9.667, 6.151], [7.764, 1.941, 6.151], [5.768, 9.673, 7.502], [1.968, 1.938, 7.503], [1.94, 5.826, 7.547], [5.796, 5.785, 7.547], [1.886, 9.63, 7.54], [5.85, 1.98, 7.54], [2.109, 3.865, 8.862], [5.625, 7.747, 8.862], [1.9, 11.594, 8.862], [5.836, 0.017, 8.863], [1.75, 7.737, 8.986], [5.986, 3.875, 8.984], [3.868, 0.003, 10.146], [-0.001, 11.608, 10.291], [4.016, 3.972, 10.313], [3.719, 7.644, 10.315], [7.46, 7.617, 10.331], [0.273, 3.994, 10.331], [7.03, 9.685, 11.648], [0.703, 1.925, 11.647], [4.127, 1.828, 11.666], [3.605, 9.79, 11.67], [6.288, 5.983, 11.825], [1.444, 5.631, 11.826], [3.868, 5.807, 12.014], [1.38, 9.72, 12.686], [6.35, 1.898, 12.68], [4.999, 8.063, 13.14], [2.733, 3.552, 13.14], [5.308, 11.182, 13.17], [2.426, 0.431, 13.168], [0.182, 7.429, 13.205], [7.55, 4.185, 13.203], [5.124, 3.891, 14.03], [2.609, 7.724, 14.034], [7.737, 0.004, 14.074], [6.274, 6.059, 14.621], [1.461, 5.555, 14.619], [1.122, 2.204, 14.625], [6.612, 9.411, 14.63], [4.028, 1.688, 14.65], [3.707, 9.925, 14.653], [3.866, 5.809, 15.342], [1.291, 9.67, 15.37], [6.444, 1.944, 15.363], [7.499, 4.216, 15.932], [2.348, 0.349, 15.91], [4.935, 8.077, 15.918], [2.801, 3.538, 15.915], [5.385, 11.265, 15.912], [0.235, 7.399, 15.933], [2.588, 7.742, 16.659], [5.148, 3.874, 16.656], [7.734, 0.003, 16.666], [1.492, 5.488, 17.35], [4.057, 1.622, 17.355], [6.645, 9.36, 17.359], [6.244, 6.129, 17.352], [1.088, 2.253, 17.355], [3.678, 9.989, 17.359], [3.867, 5.811, 18.184], [6.443, 1.934, 18.183], [1.29, 9.678, 18.187], [0.165, 7.472, 18.804], [2.743, 3.605, 18.783], [5.318, 11.342, 18.805], [7.567, 4.145, 18.786], [2.416, 0.27, 18.805], [4.996, 8.012, 18.802], [2.582, 7.746, 19.5], [5.155, 3.872, 19.492], [7.734, 0.001, 19.493], [6.219, 6.149, 20.102], [1.058, 2.281, 20.1], [3.64, 10.02, 20.118], [1.519, 5.465, 20.098], [4.093, 1.595, 20.104], [6.673, 9.334, 20.116], [1.287, 9.677, 20.836], [3.867, 5.809, 20.822], [6.448, 1.935, 20.821], [0.186, 7.434, 21.543], [2.779, 3.557, 21.52], [5.346, 11.305, 21.554], [4.967, 8.046, 21.552], [7.537, 4.19, 21.517], [2.389, 0.311, 21.547], [2.579, 7.742, 22.345], [5.159, 3.871, 22.345], [7.734, 0.005, 22.344], [6.582, 9.412, 23.015], [1.449, 5.534, 22.972], [4.023, 1.66, 22.985], [6.29, 6.087, 22.984], [1.127, 2.209, 22.972], [3.733, 9.94, 23.017]]}}, {"contact_face": "(10-10)", "contact_strains_percent": [0.6, -5.0], "area_angstrom2": 89.8, "formula": "Al54P60Si57Ta33", "electron_barrier_eV": 0.92, "hole_barrier_eV": 1.34, "interface_energy_J_per_m2": 1.75, "k_mesh": [4, 2, 1], "largest_force_eV_per_angstrom": 0.069, "relaxation_settled": true, "thickest_mixed_layer_angstrom": 0.2, "contact_atoms": 90, "contact_atoms_over_3.6_angstrom_from_the_semiconductors": 57, "structure_from_the_learned_potential": {"lattice_angstrom": [[7.738, 0.0, 0.0], [0.0, 11.608, 0.0], [-1.963, -3.873, 40.431]], "species": ["Ta", "Ta", "Ta", "Si", "Si", "Si", "Si", "Si", "Si", "Si", "Si", "Ta", "Ta", "Ta", "Ta", "Ta", "Ta", "Si", "Si", "Si", "P", "P", "P", "P", "P", "P", "Al", "Al", "Al", "Al", "Al", "Al", "P", "P", "P", "P", "P", "P", "Al", "Al", "Al", "Al", "Al", "Al", "P", "P", "P", "P", "P", "P", "Al", "Al", "Al", "Al", "Al", "Al", "P", "P", "P", "P", "P", "P", "Al", "Al", "Al", "Al", "Al", "Al", "P", "P", "P", "P", "P", "P", "Al", "Al", "Al", "Al", "Al", "Al", "P", "P", "P", "P", "P", "P", "Al", "Al", "Al", "Al", "Al", "Al", "P", "P", "P", "P", "P", "P", "Al", "Al", "Al", "Al", "Al", "Al", "P", "P", "P", "P", "P", "P", "Al", "Al", "Al", "Al", "Al", "Al", "P", "P", "P", "P", "P", "P", "Al", "Al", "Al", "Al", "Al", "Al", "Si", "P", "P", "P", "P", "P", "P", "Ta", "Ta", "Ta", "Ta", "Ta", "Ta", "Si", "Si", "Si", "Si", "Si", "Si", "Si", "Si", "Si", "Ta", "Ta", "Ta", "Si", "Si", "Si", "Si", "Si", "Si", "Si", "Si", "Si", "Ta", "Ta", "Ta", "Ta", "Ta", "Ta", "Si", "Si", "Si", "Si", "Si", "Si", "Si", "Si", "Si", "Ta", "Ta", "Ta", "Si", "Si", "Si", "Si", "Si", "Si", "Si", "Si", "Si", "Ta", "Ta", "Ta", "Ta", "Ta", "Ta", "Si", "Si", "Si", "Si", "Si", "Si", "Si", "Si", "Si"], "cartesian_positions_angstrom": [[7.076, 3.924, -16.978], [4.537, 11.577, -16.978], [1.939, 7.75, -16.974], [4.337, 7.505, -16.32], [7.279, 7.992, -16.319], [1.724, 3.636, -16.263], [2.154, 0.255, -16.262], [4.637, 4.168, -16.226], [6.98, 11.331, -16.225], [3.243, 9.682, -15.624], [0.633, 5.819, -15.627], [3.315, 2.297, -14.868], [0.568, 1.596, -14.864], [3.005, 5.592, -14.867], [0.87, 9.904, -14.863], [5.962, 6.195, -14.869], [5.65, 9.299, -14.867], [6.122, 3.077, -14.671], [5.489, 0.805, -14.666], [1.936, 7.746, -13.867], [7.298, 7.948, -13.518], [4.315, 7.548, -13.517], [2.046, 3.852, -13.219], [1.819, 0.032, -13.208], [5.928, 4.416, -12.919], [5.675, 11.07, -12.916], [3.904, 3.913, -11.703], [0.154, 3.923, -11.707], [7.7, 11.566, -11.7], [3.711, 11.558, -11.7], [0.566, 7.758, -11.445], [3.313, 7.722, -11.44], [7.728, 1.947, -10.374], [3.878, 1.93, -10.372], [0.083, 5.787, -10.239], [3.787, 9.694, -10.235], [3.832, 5.767, -10.22], [0.04, 9.71, -10.219], [1.934, 1.936, -8.964], [5.804, 1.935, -8.956], [5.784, 9.668, -8.928], [5.825, 5.811, -8.928], [1.947, 5.77, -8.804], [1.923, 9.711, -8.802], [5.803, 3.863, -7.564], [5.806, 0.007, -7.562], [5.804, 7.74, -7.549], [1.93, 3.816, -7.508], [1.939, 0.056, -7.507], [1.934, 7.74, -7.49], [3.883, 0.01, -6.157], [3.878, 3.861, -6.16], [3.879, 7.738, -6.15], [-0.008, 0.009, -6.158], [-0.014, 3.86, -6.157], [-0.009, 7.739, -6.15], [3.869, 1.935, -4.788], [3.869, 5.804, -4.788], [3.869, 9.673, -4.788], [0.0, 1.935, -4.788], [0.0, 5.804, -4.788], [0.0, 9.673, -4.788], [5.804, 9.673, -3.42], [5.804, 1.935, -3.42], [5.804, 5.804, -3.42], [1.935, 9.673, -3.42], [1.935, 1.935, -3.42], [1.935, 5.804, -3.42], [5.804, 11.608, -2.052], [5.804, 3.869, -2.052], [5.804, 7.738, -2.052], [1.935, 11.608, -2.052], [1.935, 3.869, -2.052], [1.935, 7.738, -2.052], [0.0, 7.738, -0.684], [0.0, 0.0, -0.684], [0.0, 3.869, -0.684], [3.869, 7.738, -0.684], [3.869, 0.0, -0.684], [3.869, 3.869, -0.684], [0.0, 9.673, 0.684], [0.0, 1.935, 0.684], [0.0, 5.804, 0.684], [3.869, 9.673, 0.684], [3.869, 1.935, 0.684], [3.869, 5.804, 0.684], [1.935, 5.804, 2.052], [1.935, 9.673, 2.052], [1.935, 1.935, 2.052], [5.804, 5.804, 2.052], [5.804, 9.673, 2.052], [5.804, 1.935, 2.052], [1.935, 7.738, 3.42], [1.935, 11.608, 3.42], [1.935, 3.869, 3.42], [5.804, 7.738, 3.42], [5.804, 11.608, 3.42], [5.804, 3.869, 3.42], [3.869, 3.869, 4.788], [3.869, 7.738, 4.788], [3.869, 0.0, 4.788], [7.738, 3.869, 4.788], [7.738, 7.738, 4.788], [7.738, 0.0, 4.788], [3.805, 5.79, 6.175], [3.869, 9.672, 6.163], [3.936, 1.948, 6.172], [7.699, 5.803, 6.14], [7.736, 9.672, 6.196], [7.775, 1.936, 6.139], [1.97, 1.992, 7.485], [5.769, 5.748, 7.494], [1.955, 9.665, 7.556], [1.85, 5.828, 7.549], [5.782, 9.675, 7.561], [5.888, 1.911, 7.551], [2.174, 0.067, 8.808], [5.567, 7.67, 8.826], [1.857, 3.89, 8.923], [5.892, 3.846, 8.929], [6.019, 11.612, 8.98], [1.71, 7.732, 8.98], [3.874, 3.871, 10.142], [0.345, 11.556, 10.254], [7.396, 7.806, 10.278], [3.672, 7.553, 10.287], [4.055, 0.187, 10.288], [0.011, 3.873, 10.49], [3.83, 9.677, 11.613], [1.406, 9.894, 11.744], [3.54, 5.576, 11.74], [4.188, 2.165, 11.749], [6.286, 9.451, 11.759], [0.628, 1.787, 11.801], [7.114, 5.938, 11.814], [4.966, 7.429, 13.083], [2.728, 0.329, 13.084], [2.405, 3.5, 13.127], [5.302, 4.252, 13.134], [7.548, 11.274, 13.185], [0.154, 8.087, 13.19], [1.232, 5.76, 13.741], [6.463, 1.987, 13.743], [3.851, 9.684, 13.974], [3.604, 5.485, 14.547], [4.097, 2.271, 14.55], [6.21, 9.364, 14.572], [1.489, 10.002, 14.573], [6.652, 6.144, 14.579], [1.044, 1.617, 14.579], [2.546, 7.73, 15.194], [5.149, 0.022, 15.202], [7.715, 3.876, 15.218], [2.403, 3.612, 15.85], [5.293, 4.144, 15.852], [2.731, 0.267, 15.86], [4.964, 7.49, 15.861], [0.139, 7.994, 15.895], [7.557, 11.371, 15.893], [6.429, 1.956, 16.453], [1.265, 5.8, 16.454], [3.846, 9.682, 16.51], [4.037, 2.254, 17.295], [6.609, 6.126, 17.299], [1.462, 9.992, 17.301], [3.657, 5.497, 17.294], [6.232, 9.367, 17.301], [1.086, 1.625, 17.299], [5.143, 0.014, 17.992], [7.716, 3.877, 17.984], [2.551, 7.741, 17.991], [5.364, 4.209, 18.709], [0.2, 8.081, 18.724], [2.788, 0.339, 18.722], [2.329, 3.546, 18.71], [4.906, 7.416, 18.722], [7.493, 11.282, 18.726], [6.428, 1.941, 19.33], [1.265, 5.81, 19.33], [3.846, 9.679, 19.354], [4.017, 2.205, 20.012], [6.594, 6.077, 20.021], [1.44, 9.938, 20.028], [3.675, 5.553, 20.014], [6.252, 9.427, 20.03], [1.098, 1.68, 20.023], [7.714, 3.878, 20.636], [2.544, 7.746, 20.651], [5.147, 0.012, 20.652], [5.333, 4.191, 21.415], [0.153, 8.069, 21.445], [2.756, 0.32, 21.45], [4.936, 7.43, 21.452], [7.538, 11.288, 21.447], [2.357, 3.56, 21.415], [6.418, 1.941, 22.168], [1.273, 5.814, 22.168], [3.847, 9.681, 22.196], [6.673, 6.143, 22.86], [1.523, 9.999, 22.907], [4.063, 2.293, 22.844], [3.627, 5.463, 22.847], [6.168, 9.362, 22.912], [1.018, 1.611, 22.86]]}, "structure_relaxed_in_r2scan": {"lattice_angstrom": [[7.738, 0.0, 0.0], [0.0, 11.608, 0.0], [-1.977, -3.849, 40.614]], "species": ["Ta", "Ta", "Ta", "Si", "Si", "Si", "Si", "Si", "Si", "Si", "Si", "Ta", "Ta", "Ta", "Ta", "Ta", "Ta", "Si", "Si", "Si", "P", "P", "P", "P", "P", "P", "Al", "Al", "Al", "Al", "Al", "Al", "P", "P", "P", "P", "P", "P", "Al", "Al", "Al", "Al", "Al", "Al", "P", "P", "P", "P", "P", "P", "Al", "Al", "Al", "Al", "Al", "Al", "P", "P", "P", "P", "P", "P", "Al", "Al", "Al", "Al", "Al", "Al", "P", "P", "P", "P", "P", "P", "Al", "Al", "Al", "Al", "Al", "Al", "P", "P", "P", "P", "P", "P", "Al", "Al", "Al", "Al", "Al", "Al", "P", "P", "P", "P", "P", "P", "Al", "Al", "Al", "Al", "Al", "Al", "P", "P", "P", "P", "P", "P", "Al", "Al", "Al", "Al", "Al", "Al", "P", "P", "P", "P", "P", "P", "Al", "Al", "Al", "Al", "Al", "Al", "Si", "P", "P", "P", "P", "P", "P", "Ta", "Ta", "Ta", "Ta", "Ta", "Ta", "Si", "Si", "Si", "Si", "Si", "Si", "Si", "Si", "Si", "Ta", "Ta", "Ta", "Si", "Si", "Si", "Si", "Si", "Si", "Si", "Si", "Si", "Ta", "Ta", "Ta", "Ta", "Ta", "Ta", "Si", "Si", "Si", "Si", "Si", "Si", "Si", "Si", "Si", "Ta", "Ta", "Ta", "Si", "Si", "Si", "Si", "Si", "Si", "Si", "Si", "Si", "Ta", "Ta", "Ta", "Ta", "Ta", "Ta", "Si", "Si", "Si", "Si", "Si", "Si", "Si", "Si", "Si"], "cartesian_positions_angstrom": [[7.076, 3.892, -17.057], [4.531, 11.583, -17.057], [1.934, 7.738, -17.041], [4.348, 7.538, -16.352], [7.259, 7.938, -16.352], [1.729, 3.627, -16.32], [2.139, 0.241, -16.321], [4.628, 4.152, -16.276], [6.979, 11.323, -16.275], [3.256, 9.7, -15.692], [0.613, 5.775, -15.691], [3.308, 2.312, -14.886], [0.56, 1.556, -14.885], [3.03, 5.563, -14.949], [0.838, 9.912, -14.95], [5.92, 6.181, -14.901], [5.688, 9.295, -14.901], [6.135, 3.063, -14.736], [5.473, 0.806, -14.736], [1.934, 7.738, -14.152], [7.372, 7.887, -13.558], [4.235, 7.588, -13.558], [2.074, 3.86, -13.23], [1.794, 0.007, -13.23], [5.898, 4.367, -12.958], [5.709, 11.109, -12.958], [3.908, 3.885, -11.682], [0.15, 3.929, -11.734], [7.699, 11.592, -11.682], [3.718, 11.548, -11.734], [0.597, 7.758, -11.434], [3.272, 7.718, -11.434], [7.733, 1.967, -10.371], [3.875, 1.902, -10.372], [0.062, 5.778, -10.246], [3.807, 9.699, -10.247], [3.846, 5.758, -10.227], [0.023, 9.719, -10.228], [1.935, 1.934, -8.964], [5.804, 1.934, -8.958], [5.785, 9.672, -8.925], [5.822, 5.805, -8.924], [1.946, 5.755, -8.829], [1.923, 9.722, -8.829], [5.8, 3.858, -7.558], [5.807, 0.01, -7.557], [5.804, 7.739, -7.546], [1.931, 3.816, -7.51], [1.938, 0.052, -7.51], [1.934, 7.739, -7.517], [3.882, 0.01, -6.161], [3.877, 3.861, -6.161], [3.872, 7.738, -6.16], [-0.007, 0.008, -6.161], [-0.013, 3.859, -6.161], [-0.003, 7.739, -6.16], [3.869, 1.935, -4.788], [3.869, 5.804, -4.788], [3.869, 9.673, -4.788], [0.0, 1.935, -4.788], [0.0, 5.804, -4.788], [0.0, 9.673, -4.788], [5.804, 9.673, -3.42], [5.804, 1.935, -3.42], [5.804, 5.804, -3.42], [1.935, 9.673, -3.42], [1.935, 1.935, -3.42], [1.935, 5.804, -3.42], [5.804, 11.608, -2.052], [5.804, 3.869, -2.052], [5.804, 7.738, -2.052], [1.935, 11.608, -2.052], [1.935, 3.869, -2.052], [1.935, 7.738, -2.052], [0.0, 7.738, -0.684], [0.0, 0.0, -0.684], [0.0, 3.869, -0.684], [3.869, 7.738, -0.684], [3.869, 0.0, -0.684], [3.869, 3.869, -0.684], [0.0, 9.673, 0.684], [0.0, 1.935, 0.684], [0.0, 5.804, 0.684], [3.869, 9.673, 0.684], [3.869, 1.935, 0.684], [3.869, 5.804, 0.684], [1.935, 5.804, 2.052], [1.935, 9.673, 2.052], [1.935, 1.935, 2.052], [5.804, 5.804, 2.052], [5.804, 9.673, 2.052], [5.804, 1.935, 2.052], [1.935, 7.738, 3.42], [1.935, 11.608, 3.42], [1.935, 3.869, 3.42], [5.804, 7.738, 3.42], [5.804, 11.608, 3.42], [5.804, 3.869, 3.42], [3.869, 3.869, 4.788], [3.869, 7.738, 4.788], [3.869, 0.0, 4.788], [7.738, 3.869, 4.788], [7.738, 7.738, 4.788], [7.738, 0.0, 4.788], [3.813, 5.798, 6.169], [3.871, 9.671, 6.174], [3.938, 1.941, 6.163], [7.696, 5.806, 6.138], [7.734, 9.673, 6.193], [7.779, 1.933, 6.136], [1.979, 1.961, 7.486], [5.768, 5.778, 7.507], [1.948, 9.665, 7.568], [1.854, 5.826, 7.536], [5.788, 9.676, 7.579], [5.888, 1.913, 7.544], [2.153, 0.056, 8.85], [5.592, 7.683, 8.885], [1.885, 3.878, 8.88], [5.88, 3.856, 8.899], [6.024, 11.619, 8.978], [1.697, 7.724, 8.969], [3.877, 3.876, 10.138], [0.312, 11.588, 10.306], [7.436, 7.773, 10.346], [3.641, 7.577, 10.292], [4.073, 0.182, 10.299], [0.028, 3.854, 10.389], [3.788, 9.691, 11.601], [1.375, 9.921, 11.777], [3.571, 5.577, 11.739], [4.14, 2.189, 11.753], [6.249, 9.417, 11.815], [0.534, 1.876, 11.803], [7.249, 5.801, 11.813], [4.93, 7.434, 13.182], [2.696, 0.365, 13.161], [2.379, 3.459, 13.201], [5.304, 4.324, 13.208], [7.523, 11.242, 13.249], [0.128, 8.131, 13.252], [1.195, 5.751, 13.692], [6.457, 2.008, 13.696], [3.824, 9.701, 13.974], [3.544, 5.451, 14.594], [4.115, 2.321, 14.596], [6.173, 9.363, 14.629], [1.475, 10.021, 14.624], [6.64, 6.166, 14.6], [1.008, 1.616, 14.604], [2.52, 7.732, 15.188], [5.13, 0.044, 15.197], [7.693, 3.887, 15.222], [2.391, 3.598, 15.911], [5.261, 4.178, 15.918], [2.7, 0.303, 15.924], [4.948, 7.475, 15.927], [0.106, 8.016, 15.956], [7.546, 11.369, 15.952], [6.409, 1.96, 16.49], [1.244, 5.815, 16.495], [3.824, 9.693, 16.543], [4.032, 2.264, 17.376], [6.603, 6.128, 17.372], [1.446, 10.002, 17.376], [3.62, 5.514, 17.378], [6.205, 9.384, 17.376], [1.05, 1.647, 17.374], [5.12, 0.024, 18.07], [7.696, 3.887, 18.064], [2.532, 7.754, 18.069], [5.346, 4.23, 18.794], [0.184, 8.1, 18.8], [2.774, 0.364, 18.8], [2.307, 3.548, 18.793], [4.878, 7.414, 18.799], [7.469, 11.284, 18.801], [6.409, 1.952, 19.403], [1.244, 5.825, 19.402], [3.826, 9.693, 19.421], [3.992, 2.224, 20.11], [6.569, 6.093, 20.112], [1.412, 9.959, 20.12], [3.66, 5.553, 20.11], [6.241, 9.426, 20.119], [1.084, 1.684, 20.112], [7.696, 3.888, 20.704], [2.524, 7.762, 20.722], [5.13, 0.015, 20.722], [5.327, 4.208, 21.536], [0.143, 8.077, 21.561], [2.75, 0.341, 21.562], [4.904, 7.436, 21.562], [7.51, 11.308, 21.561], [2.327, 3.57, 21.536], [6.394, 1.949, 22.287], [1.259, 5.828, 22.287], [3.827, 9.692, 22.264], [6.644, 6.153, 22.978], [1.508, 10.04, 23.041], [4.03, 2.303, 22.984], [3.624, 5.474, 22.984], [6.146, 9.345, 23.041], [1.01, 1.624, 22.978]]}}], "notes_on_the_results": {"notes": ["in cells 1 and 2 the two interfaces together are rich in the semiconductor's anions, as the search could choose among a face's endings and add atoms; a real contact with fewer to draw on could have another barrier", "the search could add or remove atoms at the chemical potentials given, as if from a reservoir, and the interface energy includes what that gained; had the two crystals been their only source, with pure elements left over, the same cells would give 2.33 J/m², or less if those elements reacted in turn"]}, "run_times": ["structure search with the learned potential PET-MAD, 3 runs (194 to 204 atoms): 1,078 to 1,387 s each on 16 vCPUs (AMD EPYC).", "r²SCAN relaxation in our DFT code, 2 runs (194 to 204 atoms): 151 to 312 s each on 16 vCPUs (AMD EPYC).", "r²SCAN single point in our DFT code (194 atoms): 511 s on 16 vCPUs (AMD EPYC).", "r²SCAN single point in our DFT code (204 atoms): 143 s on 16 vCPUs (Intel Xeon)."]}